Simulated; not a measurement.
{"formula": "CrP2O7", "space_group": "P2_1", "property": "magnetic ground state among collinear orders", "method": {"name": "r²SCAN+U (U = 1 eV on Cr)", "program": "dft", "known_error": "On oxides and halides with a U in our tests, it told rightly whether a magnet has a net moment or is an antiferromagnet in 158 of 184, missed measured ordered moments by 0.3 μB on average, and gave an order to 10 of 11 that really have none. Its competing phases and elements may have used one too. Put on one zero, their energies agreed within 0.13 meV per atom in nine of ten, but about one magnetic run in fifty ended in another state."}, "notes": ["The moments are spins alone, and a site's is that within a sphere whose radius is about 0.4 of its atom's shortest bond.", "A label such as O3 counts that element's sites, in the structure's order."], "caution": "Some of these results are doubtful; see the notes after them.", "values": {"magnetic_order": "ferromagnetic", "kind_of_order_is_decided_in_this_method": true, "net_moment_μB_per_formula_unit": 2.0, "magnetisation_T": 0.19, "site_moments_μB": {"Cr": 1.76, "O3": -0.03, "O5": -0.04, "O7": -0.04}, "list_of_orders": [{"order": "parallel spins", "energy_meV_per_magnetic_atom": 0}, {"order": "spins opposed in none of the Cr–Cr pairs at 4.73 Å, none at 5.13 Å, all at 5.57 Å and all at 6.90 Å", "energy_meV_per_magnetic_atom": 4.4}, {"order": "spins opposed in none of the Cr–Cr pairs at 4.73 Å, half at 5.13 Å, half at 5.57 Å and none at 6.90 Å", "energy_meV_per_magnetic_atom": 4.7}, {"order": "spins opposed in none of the Cr–Cr pairs at 4.73 Å, half at 5.13 Å, half at 5.57 Å and all at 6.90 Å", "energy_meV_per_magnetic_atom": 5.0}, {"order": "spins opposed in all of the Cr–Cr pairs at 4.73 Å, none at 5.13 Å, none at 5.57 Å and all at 6.90 Å", "energy_meV_per_magnetic_atom": 12.6}]}, "structure": {"cell": {"a": 4.726, "b": 7.891, "c": 6.898, "beta": 106.08}, "sites": [["Cr", "2a", 0.2224, 0, 0.229], ["P", "2a", 0.2313, 0.7371, 0.6081], ["P", "2a", 0.3862, 0.315, 0.0031], ["O", "2a", 0.0324, 0.1834, 0.3219], ["O", "2a", 0.1379, 0.8399, 0.4188], ["O", "2a", 0.1406, 0.4448, 0.9545], ["O", "2a", 0.2828, 0.1351, 0.0114], ["O", "2a", 0.4186, 0.8237, 0.1406], ["O", "2a", 0.4211, 0.8639, 0.7756], ["O", "2a", 0.4262, 0.5833, 0.5955]], "relaxed_in": "r²SCAN+U (U = 1 eV on Cr)", "starting_structure": "a calculated one from the Materials Project"}, "ground_state": {"method": "r²SCAN+U", "program": "dft", "energy_above_hull_meV_per_atom": 24}, "notes_on_the_results": {"notes": ["By their coarse meshes of k-points, the list's energies can be several meV off.", "This is the lowest state found from 13 collinear starts. The list's distances and energies, per Cr, are from rougher runs with fewer k-points, on the structure relaxed from parallel spins. With the full k-points, and relaxed only where that promised a gain, the best other state lies 4.4 meV per Cr higher. The list leaves out further states, from +5.4 up.", "The electrons with a U may settle in several states, and this is the lowest that a search found in this cell.", "In our tests on oxides of tetravalent or pentavalent Cr, so narrow a gap in r²SCAN with a U was typically a quarter of HSE06's. So it may be several times too narrow, though the only one that we could set against measurement was too wide."]}}